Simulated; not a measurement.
{"subject": "A step of wet etching: the Si–Ge bond of Si(GeH₃)(OH)₂–GeH₃, attacked in water by HF, with 4 further water molecules", "context": "The cluster is a free molecule that stands for one site of SiGe, with no lattice to hold it. The etchant is met in dilute HF. Clusters and etchants are crossed systematically, so this needn't be a workable etch, and one step's rate isn't a film's etch rate.", "cluster_smiles": "O[Si:1](O)([GeH3])[GeH3:2]", "etchant_smiles": "[FH:3]", "numbered_atoms": "1 is the centre, 2 leaves it, and 3 or an atom like it attacks. Protons on N, O, S and halogens are free to move, so the names are of the starting forms.", "total_charge": 0, "method": {"search": "A learned potential (OrbMol-v2), with a correction for the solvent that we fitted to DFT, searched at random for the complexes, intermediates and saddles, with protons passing directly or by way of the other molecules. It kept only paths on which the named etchant breaks the named bond, though a water may bind the centre too, and which leave the cluster's other bonds whole. So an attack by another of the molecules, on another bond or on a capping group may be faster. Most of that search ran on a quicker network that we taught to copy the potential, which then refined the lowest. All structures are closed shells, so no path by way of radicals, or of the solid's own electrons and holes, was searched.", "structures_and_vibrations": "B3LYP-D4 in PySCF, in a C-PCM continuum of water with SMD's radii (but at least 2 Å for metals), then converged the lowest candidates, followed each saddle downhill to both its ends by relaxations in short steps, and gave the vibrations, by differences of its forces. Its basis is def2-SVP on H to F, and def2-TZVP on heavier atoms without the main groups' f functions, with diffuse functions on N, chalcogens and halogens. Every structure, vibration and energy here is from DFT or beyond. ", "energies": "Final energies are single points by PySCF, in the def2-TZVPD basis with density fitting, in SMD's continuum of water at 25 °C, with SMD18's radii for Br and I and at least 2 Å for each metal. Elements past Kr have def2's scalar-relativistic core potentials, and there is no other relativity, no spin–orbit coupling and no counterpoise correction. The second continuum is C-PCM, with 1.2 times the van der Waals radii (1.32 Å for H, and at least 2.4 Å for metals) and no surface tensions. The values in a vacuum are on the same structures. There most ions with two or more negative charges don't bind their last electrons, which only the basis holds in. CCSD(T) is a composite estimate of its basis limit in a vacuum, with ωB97M-V's solvation energy added: Hartree–Fock in quadruple zeta, MP2's correlation extrapolated from triple and quadruple zeta (both by PySCF), and Psi4's DLPNO-CCSD(T) less its local MP2 in triple zeta, with its normal cut-offs, but for a tight one on pairs and looser ones on triples. The bases are jun-cc-pV(n+d)Z for H, B to F and Al to Cl, cc-pwCVnZ for the d block, and aug-cc-pwCVnZ less its highest diffuse shell for the heavier p block, with core potentials from Cu on. The d block's outer cores and the heavier p block's d shells are correlated, and other cores are frozen. On 14 small reactions of ours, the local approximation was 0.014 eV (0.6% of their mean size) from canonical CCSD(T) on average, and at most 0.04 eV (3%), and bound every complex a little too weakly.", "charges_and_bond_orders": "Charges, Wiberg's bond orders (both in intrinsic atomic orbitals) and frontier levels are ωB97M-V's in SMD. Atoms are numbered by their lines in that point's own structure, and angles are in degrees.", "free_energies": "A free energy adds to each method's energy the zero-point and thermal terms of a rigid rotor and harmonic oscillator, with Grimme's free-rotor entropy for soft modes, at 1 mol/L. Each state is the lowest arrangement that was found for it, with no symmetry number or entropy of conformers, so values are for one bond. Changes of conformer and of hydrogen bonds, the moves of protons away from an intermediate's centre or within the reactants' and products' complexes, and a metal's uptake of water are all taken to be fast.", "barriers_and_rates": "The barrier is the largest rise in free energy along the path, from the separate reactants, their complex, or any intermediate that is reached before that rise's top. B3LYP-D4, with estimated thermal terms, judges which minima off the path are so reached. But where such a minimum seemed deep enough to raise the barrier, and its way in lay within about 30 kJ/mol of that top, ωB97M-V at 25 °C settles it for all methods. Every method's barrier is along the path that is lowest by ωB97M-V, which needn't be its own lowest. Rates are Eyring's, with no tunnelling or recrossing. The continuum is that of pure water at 25 °C at every temperature, which is a rough stand-in for a hot or concentrated bath, and its own entropy is counted in the energy. Bringing molecules together costs a gas's entropy here, so a barrier from the separate reactants probably grows too fast with temperature, by roughly 15 kJ/mol in 100 K, and these rates give no reliable activation energy."}, "known_errors": "These calculations missed their check against measurements, in every method. On 31 measured rates of molecules in water, ωB97M-V's barriers are 13 kJ/mol (17%) off on average, which is over a hundredfold in rate. It orders 49 of 53 clearly different pairs of molecules' rates rightly, but its differences are about as far off as the measured ones are large. Against 19 etch rates of Si, Ge and their compounds, each taken as one site's barrier, it's 27 kJ/mol (30%) off, and orders only 16 of 21 clear pairs rightly, so it doesn't predict selectivities. Its 22 activation energies are 30 kJ/mol (51%) too low on average. No molecule tested an oxidation, fluoride's attack on Si, or any bond of Si or Ge but Si–O, and nothing tested HfO₂, ZrO₂, a low-k film or any III–V compound but AlN. For bonds of Ge, ωB97M-V rightly makes SiGe slower than Si in TMAH, but with a barrier 40 kJ/mol (46%) too high. That of Ge in H₂O₂ is 57 (83%) too high, which wrongly makes it slower than Si there, though it really etches far faster. In our own tests, three new searches in place of the one, with an earlier and less thorough way of following them up, moved 102 barriers by 4 kJ/mol (6%) on average, 13 of them by over 10, and by at most 26. Converging and vibrating the structures again in a triple-zeta basis on every atom moved 21 smaller cases' barriers by 1.2 kJ/mol (1.4%) on average, and by at most 4. The forces leave out the grid's response. Adding it, on a finer grid, moved 34 structures' free energies by 0.3 kJ/mol on average (0.4% of a typical barrier), and by at most 3.", "separate_reactants": {"about": "The zero of every level is the cluster alone at 1 mol/L, and the etchant together with its waters at 1 mol/L, each in the continuum.", "cluster": {"centre": "Si2", "centre's_charge": 1.14, "centre's_neighbours": [{"atoms": "Si2–Ge5", "group": "GeH₃, which leaves", "length_ang": 2.399, "bond_order": 0.91, "charge": 0.15}, {"atoms": "Si2–O1", "group": "OH", "length_ang": 1.664, "bond_order": 0.75, "charge": -0.91, "hydrogen_bonds_accepted": 0, "angle_from_the_leaving_atom": 110}, {"atoms": "Si2–O3", "group": "OH", "length_ang": 1.664, "bond_order": 0.75, "charge": -0.91, "hydrogen_bonds_accepted": 0, "angle_from_the_leaving_atom": 110}, {"atoms": "Si2–Ge4", "group": "GeH₃", "length_ang": 2.386, "bond_order": 0.94, "charge": 0.19, "angle_from_the_leaving_atom": 115}], "highest_filled_eV": -9.09, "lowest_empty_eV": 0.843}, "etchant_with_its_waters": {"molecules": "HF + 4 H₂O", "highest_filled_eV": -11.544, "imaginary_modes_counted_as_real_per_cm": ["13i"]}}, "mechanism": "associative: the centre takes a new group, and the bond breaks afterwards", "lowest_path_found": [{"point": "the reactants' complex", "molecules": "Ge₂SiH₈O₂ + HF + 4 H₂O", "free_energy_at_25_C_kJ_per_mol": {"ωB97M-V": 22.2, "PBE0-D3(BJ)": 17.3, "r²SCAN-D4": 14.9, "LC-ωPBE-D3(BJ)": 23.4, "ωB97M-V in C-PCM": 22.5}, "energy_without_thermal_terms_by_ωB97M-V_kJ_per_mol": -45.2, "centre": "Si2", "centre's_charge": 1.1, "centre's_neighbours": [{"atoms": "Si2–Ge5", "group": "GeH₃, which leaves", "length_ang": 2.387, "bond_order": 0.95, "charge": 0.2}, {"atoms": "Si2–O1", "group": "OH", "length_ang": 1.667, "bond_order": 0.74, "charge": -0.89, "hydrogen_bonds_accepted": 1, "angle_from_the_leaving_atom": 106}, {"atoms": "Si2–O3", "group": "OH", "length_ang": 1.665, "bond_order": 0.75, "charge": -0.89, "hydrogen_bonds_accepted": 1, "angle_from_the_leaving_atom": 107}, {"atoms": "Si2–Ge4", "group": "GeH₃", "length_ang": 2.398, "bond_order": 0.92, "charge": 0.16, "angle_from_the_leaving_atom": 116}]}, {"point": "saddle 1", "what": "Between the two ends of its descents, Si2–F6 forms, H25 moves from O8 to O9, H26 moves from F6 to O10 and H27 moves from O10 to O8.", "unstable_mode_per_cm": "245i", "that_mode_mostly_changes": ["O8–H27", "O10–H27"], "free_energy_at_25_C_kJ_per_mol": {"ωB97M-V": 52.8, "PBE0-D3(BJ)": 54.7, "r²SCAN-D4": 44.7, "LC-ωPBE-D3(BJ)": 56.3, "ωB97M-V in C-PCM": 62.4}, "energy_without_thermal_terms_by_ωB97M-V_kJ_per_mol": -16.2, "centre": "Si2", "centre's_charge": 1.17, "centre's_neighbours": [{"atoms": "Si2–Ge5", "group": "GeH₃, which leaves", "length_ang": 2.4, "bond_order": 0.9, "charge": 0.15}, {"atoms": "Si2–O1", "group": "OH", "length_ang": 1.744, "bond_order": 0.6, "charge": -0.9, "hydrogen_bonds_accepted": 1, "angle_from_the_leaving_atom": 93}, {"atoms": "Si2–O3", "group": "OH", "length_ang": 1.7, "bond_order": 0.68, "charge": -0.87, "hydrogen_bonds_accepted": 1, "angle_from_the_leaving_atom": 123}, {"atoms": "Si2–Ge4", "group": "GeH₃", "length_ang": 2.396, "bond_order": 0.9, "charge": 0.16, "angle_from_the_leaving_atom": 119}, {"atoms": "Si2–F6", "group": "F", "length_ang": 1.973, "bond_order": 0.3, "charge": -0.63, "hydrogen_bonds_accepted": 1, "angle_from_the_leaving_atom": 83}], "other_changing_bonds": [{"atoms": "F6–H26", "length_ang": 1.485, "bond_order": 0.17}, {"atoms": "O8–H27", "length_ang": 1.288, "bond_order": 0.35}, {"atoms": "O9–H25", "length_ang": 1.597, "bond_order": 0.16}, {"atoms": "O10–H26", "length_ang": 1.021, "bond_order": 0.66}, {"atoms": "O10–H27", "length_ang": 1.143, "bond_order": 0.48}]}, {"point": "intermediate 1", "what": "an adduct", "molecules": "Ge₂SiH₈O₂F⁻ + H₃O⁺ + 3 H₂O", "free_energy_at_25_C_kJ_per_mol": {"ωB97M-V": 44.2, "PBE0-D3(BJ)": 46.2, "r²SCAN-D4": 37.3, "LC-ωPBE-D3(BJ)": 48.5, "ωB97M-V in C-PCM": 52.1}, "energy_without_thermal_terms_by_ωB97M-V_kJ_per_mol": -32.3, "centre": "Si2", "centre's_charge": 1.19, "centre's_neighbours": [{"atoms": "Si2–Ge5", "group": "GeH₃, which leaves", "length_ang": 2.407, "bond_order": 0.89, "charge": 0.14}, {"atoms": "Si2–O1", "group": "OH", "length_ang": 1.772, "bond_order": 0.56, "charge": -0.9, "hydrogen_bonds_accepted": 1, "angle_from_the_leaving_atom": 89}, {"atoms": "Si2–O3", "group": "OH", "length_ang": 1.722, "bond_order": 0.65, "charge": -0.84, "hydrogen_bonds_accepted": 1, "angle_from_the_leaving_atom": 121}, {"atoms": "Si2–Ge4", "group": "GeH₃", "length_ang": 2.402, "bond_order": 0.9, "charge": 0.15, "angle_from_the_leaving_atom": 122}, {"atoms": "Si2–F6", "group": "F", "length_ang": 1.837, "bond_order": 0.38, "charge": -0.64, "hydrogen_bonds_accepted": 1, "angle_from_the_leaving_atom": 89}]}, {"point": "saddle 2", "what": "Between the two ends of its descents, Si2–Ge5 breaks.", "unstable_mode_per_cm": "81i", "that_mode_mostly_changes": ["Si2–Ge5"], "free_energy_at_25_C_kJ_per_mol": {"ωB97M-V": 49.8, "PBE0-D3(BJ)": 51.1, "r²SCAN-D4": 43.3, "LC-ωPBE-D3(BJ)": 69.1, "ωB97M-V in C-PCM": 56.2}, "energy_without_thermal_terms_by_ωB97M-V_kJ_per_mol": -16.0, "centre": "Si2", "centre's_charge": 1.5, "centre's_neighbours": [{"atoms": "Si2–Ge5", "group": "GeH₃, which leaves", "length_ang": 3.089, "bond_order": 0.29, "charge": -0.3}, {"atoms": "Si2–O1", "group": "OH", "length_ang": 1.67, "bond_order": 0.71, "charge": -0.86, "hydrogen_bonds_accepted": 1, "angle_from_the_leaving_atom": 82}, {"atoms": "Si2–O3", "group": "OH", "length_ang": 1.668, "bond_order": 0.71, "charge": -0.86, "hydrogen_bonds_accepted": 1, "angle_from_the_leaving_atom": 82}, {"atoms": "Si2–Ge4", "group": "GeH₃", "length_ang": 2.375, "bond_order": 0.91, "charge": 0.17, "angle_from_the_leaving_atom": 84}, {"atoms": "Si2–F6", "group": "F", "length_ang": 1.656, "bond_order": 0.55, "charge": -0.62, "hydrogen_bonds_accepted": 0, "angle_from_the_leaving_atom": 174}]}, {"point": "intermediate 2", "what": "an intermediate with the bond broken and a new group on the centre", "molecules": "GeSiH₅O₂F + GeH₃⁻ + H₃O⁺ + 3 H₂O", "free_energy_at_25_C_kJ_per_mol": {"ωB97M-V": 35.5, "PBE0-D3(BJ)": 38.3, "r²SCAN-D4": 26.5, "LC-ωPBE-D3(BJ)": 59.3, "ωB97M-V in C-PCM": 46.3}, "energy_without_thermal_terms_by_ωB97M-V_kJ_per_mol": -27.3, "centre": "Si2", "centre's_charge": 1.59, "centre's_neighbours": [{"atoms": "Si2–Ge5", "group": "GeH₃, which leaves", "length_ang": 4.196, "bond_order": 0, "charge": -0.34}, {"atoms": "Si2–O1", "group": "OH", "length_ang": 1.624, "bond_order": 0.82, "charge": -0.93, "hydrogen_bonds_accepted": 0, "angle_from_the_leaving_atom": 83}, {"atoms": "Si2–O3", "group": "OH", "length_ang": 1.65, "bond_order": 0.73, "charge": -0.88, "hydrogen_bonds_accepted": 1, "angle_from_the_leaving_atom": 45}, {"atoms": "Si2–Ge4", "group": "GeH₃", "length_ang": 2.375, "bond_order": 0.92, "charge": 0.17, "angle_from_the_leaving_atom": 95}, {"atoms": "Si2–F6", "group": "F", "length_ang": 1.628, "bond_order": 0.61, "charge": -0.59, "hydrogen_bonds_accepted": 0, "angle_from_the_leaving_atom": 146}], "imaginary_modes_counted_as_real_per_cm": ["4i"]}, {"point": "saddle 3", "what": "Between the two ends of its descents, H24 moves from O9 to Ge5.", "unstable_mode_per_cm": "532i", "that_mode_mostly_changes": ["Ge5–H24", "O9–H24"], "free_energy_at_25_C_kJ_per_mol": {"ωB97M-V": 31.9, "PBE0-D3(BJ)": 33.0, "r²SCAN-D4": 19.6, "LC-ωPBE-D3(BJ)": 51.6, "ωB97M-V in C-PCM": 41.9}, "energy_without_thermal_terms_by_ωB97M-V_kJ_per_mol": -28.2, "note": "By ωB97M-V, with the thermal terms, it lies under a neighbouring minimum, and so is no barrier from that side.", "centre": "Si2", "centre's_charge": 1.61, "centre's_neighbours": [{"atoms": "Si2–Ge5", "group": "GeH₃, which leaves", "length_ang": 4.605, "bond_order": 0, "charge": -0.2}, {"atoms": "Si2–O1", "group": "OH", "length_ang": 1.645, "bond_order": 0.75, "charge": -0.88, "hydrogen_bonds_accepted": 1, "angle_from_the_leaving_atom": 45}, {"atoms": "Si2–O3", "group": "OH", "length_ang": 1.632, "bond_order": 0.78, "charge": -0.9, "hydrogen_bonds_accepted": 1, "angle_from_the_leaving_atom": 82}, {"atoms": "Si2–Ge4", "group": "GeH₃", "length_ang": 2.376, "bond_order": 0.92, "charge": 0.16, "angle_from_the_leaving_atom": 97}, {"atoms": "Si2–F6", "group": "F", "length_ang": 1.623, "bond_order": 0.61, "charge": -0.59, "hydrogen_bonds_accepted": 0, "angle_from_the_leaving_atom": 145}], "other_changing_bonds": [{"atoms": "Ge5–H24", "length_ang": 1.96, "bond_order": 0.42}, {"atoms": "O9–H24", "length_ang": 1.148, "bond_order": 0.48}]}, {"point": "the products' complex", "molecules": "GeSiH₅O₂F + GeH₄ + 4 H₂O", "free_energy_at_25_C_kJ_per_mol": {"ωB97M-V": -94.3, "PBE0-D3(BJ)": -76.8, "r²SCAN-D4": -91.2, "LC-ωPBE-D3(BJ)": -81.1, "ωB97M-V in C-PCM": -86.9}, "energy_without_thermal_terms_by_ωB97M-V_kJ_per_mol": -150.7, "centre": "Si2", "centre's_charge": 1.63, "centre's_neighbours": [{"atoms": "Si2–Ge5", "group": "GeH₄, which leaves", "length_ang": 4.273, "bond_order": 0, "charge": 0.38}, {"atoms": "Si2–O1", "group": "OH", "length_ang": 1.628, "bond_order": 0.78, "charge": -0.94, "hydrogen_bonds_accepted": 0}, {"atoms": "Si2–O3", "group": "OH", "length_ang": 1.625, "bond_order": 0.79, "charge": -0.94, "hydrogen_bonds_accepted": 0}, {"atoms": "Si2–Ge4", "group": "GeH₃", "length_ang": 2.384, "bond_order": 0.89, "charge": 0.14}, {"atoms": "Si2–F6", "group": "F", "length_ang": 1.625, "bond_order": 0.6, "charge": -0.59, "hydrogen_bonds_accepted": 0}]}], "barrier": {"at_25_C_kJ_per_mol": {"ωB97M-V": 52.8, "PBE0-D3(BJ)": 54.7, "r²SCAN-D4": 44.7, "LC-ωPBE-D3(BJ)": 69.1, "ωB97M-V in C-PCM": 62.4}, "range_over_the_methods_kJ_per_mol": 24.4, "that_range_as_percent_of_ωB97M-V's_barrier": 46, "by_ωB97M-V_it_runs": "from the separate reactants to saddle 1", "its_parts_by_ωB97M-V_kJ_per_mol": {"energy_in_a_vacuum": -8.5, "the_continuum": -7.6, "zero_point_energy": 8.6, "thermal_enthalpy": -3.9, "minus_T_times_entropy": 64.3}, "the_same_rise_by_the_structures'_B3LYP-D4_kJ_per_mol": 62.5}, "rates": [{"celsius": 25, "barrier_by_ωB97M-V_kJ_per_mol": 52.8, "log10_of_the_rate_per_second_with_1_mol_per_L_of_etchant": {"ωB97M-V": 3.5, "PBE0-D3(BJ)": 3.2, "r²SCAN-D4": 5.0, "LC-ωPBE-D3(BJ)": 0.7, "ωB97M-V in C-PCM": 1.9}, "log10_of_the_dilute_rate_constant_from_the_separate_reactants_by_ωB97M-V_L_per_mol_s": 3.5}, {"celsius": 80, "barrier_by_ωB97M-V_kJ_per_mol": 65.0, "log10_of_the_rate_per_second_with_1_mol_per_L_of_etchant": {"ωB97M-V": 3.2, "PBE0-D3(BJ)": 3.0, "r²SCAN-D4": 4.4, "LC-ωPBE-D3(BJ)": 1.0, "ωB97M-V in C-PCM": 1.8}}], "net_reaction": {"about": "That bond's reaction with the neutral reagent, between separate molecules in the continuum with no explicit water, each at 1 mol/L but for water, which is pure. Against eight measured equilibria, ωB97M-V's net reactions are 28 kJ/mol (109%) too favourable for the four in which HF replaces a borate's OH, and 6 (47%) off on average for the rest. Against the NBS tables (Wagman et al., J. Phys. Chem. Ref. Data 11, Suppl. 2, 1982), ωB97M-V in SMD hydrates a lone HF 14 kJ/mol (43%) too weakly, and a water 4 kJ/mol (16%) too strongly, which by itself makes the side with HF too high.", "smiles": "F + O[Si](O)([GeH3])[GeH3] >> O[Si](O)(F)[GeH3] + [GeH4]", "free_energy_at_25_C_kJ_per_mol": {"ωB97M-V": -146.1, "PBE0-D3(BJ)": -128.3, "r²SCAN-D4": -145.7, "LC-ωPBE-D3(BJ)": -135.7, "CCSD(T)": -141.7, "ωB97M-V in C-PCM": -146.4}, "energy_without_thermal_terms_by_ωB97M-V_kJ_per_mol": -138.9}, "other_saddles_or_held_points": {"about": "These are the structures' own B3LYP-D4 energies, with no thermal terms, above the reactants' complex. None is on the paths above.", "list": [{"between": ["intermediate 1", "an adduct"], "is_a_saddle": true, "energy_kJ_per_mol": 39.1, "changing_bonds_ang": ["O–H 1.49", "O–H 1.29", "O–H 1.15", "O–H 1.05"]}, {"between": ["the reactants' complex", "an adduct"], "is_a_saddle": true, "energy_kJ_per_mol": 58.8, "changing_bonds_ang": ["Si–F 2.18"]}, {"between": ["intermediate 2", "an adduct"], "is_a_saddle": true, "energy_kJ_per_mol": 69.3, "changing_bonds_ang": ["Si–Ge 2.96", "O–H 1.50", "O–H 1.04"]}]}, "starts_in_the_search": 9163, "series": ["Si–GeH₃, with OH or GeH₃ on the centre, in which what changes is the number of GeH₃ groups on the centre", "Si(GeH₃)–GeH₃, with H or OH on the centre, in which what changes is the number of OH groups on the centre", "Si(GeH₃)–GeH₃, with OH or F on the centre, in which what changes is the number of F groups on the centre", "M(OH)₂ with two M′H₃ groups, one of which leaves, in which what changes is the elements M and M′", "Si(GeH₃)(OH)₂–GeH₃ with each etchant"], "structures_ang": {"the separate cluster": ["O -1.335 -1.035 1.150", "Si -0.541 0.064 0.185", "O -1.574 1.255 -0.349", "Ge 1.015 1.164 1.622", "Ge 0.428 -1.064 -1.697", "H -1.884 -1.717 0.731", "H -2.167 1.060 -1.092", "H 0.290 1.842 2.804", "H 2.030 0.153 2.190", "H 1.793 2.245 0.845", "H 1.190 -0.071 -2.600", "H 1.421 -2.152 -1.238", "H -0.665 -1.744 -2.552"], "the reactants' complex": ["O 0.681 0.694 0.898", "Si 1.111 0.124 -0.609", "O -0.097 -0.848 -1.215", "Ge 1.435 1.986 -2.085", "Ge 3.016 -1.275 -0.277", "F -2.589 0.031 2.760", "O -1.776 1.844 0.898", "O -0.552 -1.195 2.520", "O -0.865 -2.911 0.467", "O -2.328 0.604 -1.519", "H -0.137 1.257 0.929", "H 0.029 -0.546 2.055", "H 2.591 2.887 -1.600", "H 0.159 2.853 -2.162", "H 1.773 1.512 -3.515", "H 2.667 -2.446 0.666", "H 3.502 -1.858 -1.619", "H 4.176 -0.474 0.348", "H -0.953 -0.375 -1.422", "H -2.192 1.310 1.612", "H -1.972 2.770 1.104", "H -0.584 -2.256 -0.216", "H -0.687 -1.915 1.843", "H -0.203 -3.618 0.426", "H -1.709 -0.537 2.668", "H -2.258 1.235 -2.251", "H -2.235 1.147 -0.701"], "saddle 1": ["O 0.217 -2.254 -0.500", "Si 0.304 -0.605 -1.064", "O 1.628 -0.217 -0.072", "Ge 0.840 -0.978 -3.370", "Ge -1.970 -0.130 -0.463", "F 0.321 1.306 -1.555", "O -0.636 -2.485 2.098", "O -0.223 2.133 2.414", "O 0.895 -0.219 2.576", "O 0.269 3.068 0.226", "H 1.018 -2.786 -0.631", "H 1.982 0.672 -0.228", "H 1.193 -2.453 -3.692", "H 2.043 -0.122 -3.838", "H -0.341 -0.602 -4.298", "H -2.102 1.031 0.549", "H -2.765 0.314 -1.717", "H -2.745 -1.330 0.138", "H 1.147 3.486 0.251", "H -0.349 -2.466 1.150", "H -1.592 -2.323 2.062", "H -1.188 2.035 2.476", "H 1.280 -0.244 1.668", "H 0.275 -0.988 2.569", "H 0.161 1.197 2.508", "H 0.291 2.352 -0.502", "H 0.048 2.605 1.247"], "intermediate 1": ["O 0.080 -2.049 -0.550", "Si 0.332 -0.396 -1.137", "O 1.654 -0.165 -0.059", "Ge 0.881 -0.981 -3.401", "Ge -1.923 0.137 -0.485", "F 0.560 1.357 -1.639", "O -0.389 -2.432 2.061", "O -0.408 1.756 2.571", "O 1.032 -0.343 2.437", "O 0.411 3.140 0.393", "H 0.786 -2.676 -0.774", "H 2.104 0.685 -0.189", "H 1.107 -2.499 -3.623", "H 2.162 -0.265 -3.901", "H -0.243 -0.565 -4.383", "H -2.937 -0.597 -1.402", "H -2.268 -0.320 0.954", "H -2.288 1.639 -0.565", "H 0.438 2.543 -0.390", "H -0.291 -2.354 1.068", "H -1.332 -2.288 2.237", "H -1.335 1.505 2.425", "H 1.371 -0.282 1.473", "H 0.422 -1.175 2.422", "H 0.426 0.492 2.545", "H -0.199 3.852 0.146", "H -0.152 2.280 1.763"], "saddle 2": ["O -0.371 1.642 -0.290", "Si -1.365 0.599 0.552", "O -1.043 -1.034 0.433", "Ge -2.514 1.405 2.467", "Ge 1.061 0.514 2.463", "F -2.558 0.586 -0.596", "O 2.766 -1.279 -0.459", "O -0.869 -2.492 -1.850", "O 1.224 -1.197 -2.536", "O 0.424 1.206 -2.860", "H 0.430 1.914 0.185", "H 1.818 -1.198 -1.706", "H -1.818 2.681 2.983", "H -2.455 0.342 3.582", "H -4.005 1.745 2.206", "H 1.141 0.384 4.040", "H 2.015 -0.730 2.133", "H 2.174 1.636 2.287", "H 2.395 -1.036 0.414", "H 3.557 -0.725 -0.555", "H -1.622 -2.337 -2.442", "H 0.381 -1.747 -2.311", "H -1.073 -1.993 -1.020", "H -0.337 -1.356 1.014", "H 0.909 -0.227 -2.700", "H 0.064 1.432 -1.967", "H -0.329 1.265 -3.468"], "intermediate 2": ["O 1.708 0.890 -0.469", "Si 1.866 -0.484 0.383", "O 0.434 -1.279 0.588", "Ge 3.573 -1.823 -0.583", "Ge -1.149 -1.862 -2.191", "F 2.263 -0.110 1.916", "O -2.606 0.883 -0.280", "O -0.467 1.991 2.701", "O -0.373 2.507 0.016", "O -1.545 -0.149 1.859", "H 0.938 1.505 -0.317", "H -0.040 -1.562 -0.277", "H 4.887 -1.028 -0.701", "H 3.819 -3.071 0.285", "H 3.130 -2.271 -1.987", "H -2.363 -0.813 -2.338", "H -0.536 -1.529 -3.625", "H -2.014 -3.111 -2.674", "H 0.418 1.838 3.068", "H -2.537 0.253 -1.032", "H -3.520 1.209 -0.285", "H -0.320 2.363 1.797", "H -1.112 0.689 2.296", "H -1.215 2.047 -0.210", "H -0.395 3.361 -0.442", "H -2.069 0.212 1.065", "H -0.775 -0.658 1.438"], "saddle 3": ["O 0.825 -1.781 -0.249", "Si -0.815 -1.900 -0.278", "O -1.531 -0.560 -0.873", "Ge -1.804 -2.434 1.816", "Ge 2.198 1.215 1.277", "F -1.044 -3.100 -1.346", "O -0.125 1.183 -2.331", "O -2.307 1.465 0.889", "O -0.182 2.646 -0.114", "O 2.163 -0.227 -2.233", "H 1.236 -1.263 0.479", "H -1.054 0.050 -1.505", "H -1.485 -1.302 2.809", "H -3.330 -2.558 1.665", "H -1.234 -3.758 2.354", "H 3.491 0.952 0.401", "H 1.909 -0.307 1.659", "H 2.911 1.614 2.629", "H -0.377 1.477 -3.220", "H 0.766 0.742 -2.408", "H -0.160 2.203 -1.016", "H -2.160 1.153 1.796", "H -2.185 0.668 0.326", "H 0.706 2.175 0.443", "H -1.006 2.269 0.338", "H 2.815 0.258 -1.700", "H 1.781 -0.877 -1.605"], "the products' complex": ["O 1.461 0.238 -0.983", "Si 1.783 -0.879 0.157", "O 0.477 -1.669 0.715", "Ge 3.212 -0.071 1.885", "Ge -1.103 -2.285 -2.664", "F 2.628 -2.015 -0.641", "O -2.656 0.856 -0.774", "O -0.247 1.999 2.272", "O -0.288 2.199 -0.488", "O -1.613 -0.315 1.566", "H 0.826 0.986 -0.810", "H -1.867 -2.641 -1.378", "H 3.607 -1.206 2.851", "H 4.501 0.536 1.294", "H 2.518 1.029 2.715", "H -1.113 -0.758 -2.861", "H 0.348 -2.779 -2.563", "H -1.791 -2.953 -3.868", "H -0.175 2.207 1.313", "H -3.516 1.306 -0.761", "H -2.672 0.293 -1.565", "H 0.652 1.745 2.536", "H -1.174 0.486 1.942", "H -1.184 1.824 -0.674", "H -0.214 3.007 -1.018", "H -2.067 0.023 0.764", "H -0.332 -1.163 1.037"]}, "run_times": ["search by a learned potential (OrbMol-v2) plus a model of solvation (27 atoms): 665 s on 32 vCPUs (Intel Xeon).", "convergence of saddles, with the descents to their ends, by B3LYP-D4 in C-PCM water, in PySCF, 6 runs (27 atoms): 558 to 1,038 s each on 8 vCPUs (AMD EPYC, Intel Xeon).", "relaxation of the lowest candidates by B3LYP-D4 in C-PCM water, in PySCF, 5 runs (27 atoms): 363 to 587 s each on 8 vCPUs (AMD EPYC, Intel Xeon).", "vibrations by B3LYP-D4 in C-PCM water, in PySCF, 7 runs (27 atoms): 553 to 790 s each on 32 vCPUs (AMD EPYC, Intel Xeon).", "def2-TZVPD single points in PySCF, in four functionals in SMD water, and in ωB97M-V also in C-PCM and a vacuum, 15 runs (2 to 27 atoms): 11 to 1,266 s each on 4 vCPUs (AMD EPYC).", "search by a learned potential (OrbMol-v2) plus a model of solvation, 2 runs (13 to 14 atoms): 92 to 386 s each on 16 vCPUs (AMD EPYC, Intel Xeon).", "relaxation of the lowest candidates by B3LYP-D4 in C-PCM water, in PySCF, 5 runs (2 to 14 atoms): 12 to 197 s each on 4 vCPUs (AMD EPYC, Intel Xeon).", "vibrations by B3LYP-D4 in C-PCM water, in PySCF (13 atoms): 135 s on 16 vCPUs (AMD EPYC).", "vibrations by B3LYP-D4 in C-PCM water, in PySCF, 4 runs (2 to 14 atoms): 7 to 233 s each on 4 vCPUs (AMD EPYC, Intel Xeon).", "search by a learned potential (OrbMol-v2) plus a model of solvation, 3 runs (2 to 10 atoms): 11 to 236 s each on 4 vCPUs (AMD EPYC)."]}